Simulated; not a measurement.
{"material": "amorphous SiO₂/largely crystalline HfO₂ with an oxide layer of 75% La and 25% Ba", "family": "dipole layers between amorphous silica and largely crystalline hafnia", "design": {"dopant": "La", "codopant": "Ba", "share": 25}, "added_cations_1e14_per_cm2": {"Ba": 1.81, "La": 5.44}, "method": "Learned potentials made this structure. NEP89 quenched the two films, and PET-MAD relaxed them, and then, with every mass set to 25 u, melted the middle of the stack at 5000 K, held it at 3200 K for 4.5 ps, cooled it to 1400 K in 9 ps and then to 100 K, and relaxed it. r²SCAN at 500 eV (PAW, Γ point, dipole correction) then relaxed it for up to 12 steps, towards 0.12 eV/Å. Atoms tagged 0 stayed where the potentials put them, and those tagged 2 moved as one body. The undoped stacks' and crystalline oxides' values were calculated beforehand in the DFT code, with the same PAW files. A threshold shift is the vacuum step of a blank, which is the same stack with a layer of HfO₂, less this stack's.", "check_against_measurements": "This method missed its check: for six elements, differences between mean shifts were 0.32 V off, where 0.25 was allowed and predicting no change gives 0.44. That supports a large change's direction, and not its size. The other quantities are unchecked. No measured shift was compared for Ba.", "limits": "There is no silicon channel, gate metal or fixed charge, and the layer was put at the interface by hand. The potentials have no explicit long-range electrostatics. PET-MAD's energies favour large dipoles more than r²SCAN's do, so it probably exaggerates differences between layers. The slab's free faces can set its gap. The melt's height is fixed by an assumed volume for each oxide, which the added thickness mostly repeats.", "note": "This is one small glass. Its step scatters from glass to glass by 0.6 to 1.2 V, depending on the layer, so only the mean of many is a prediction. A state's shares are as the DFT code divides it among the atoms, and another division would give other shares.", "zero_of_the_shifts": "The blank only adds HfO₂ to HfO₂, which should shift nothing, yet its vacuum step lies 0.26 ± 0.05 V from that of the stack with no layer, for an unknown cause. So the zero of these shifts is unsure by about that much, and those from the blank were mostly more negative than the measured ones.", "threshold_shift_of_all_cells_V": {"mean": -0.888, "standard_error": 0.074, "cells": 128, "mean_from_the_stack_with_no_layer": -0.624}, "r2SCAN": {"vacuum_step_hafnia_less_silica_eV": -0.986, "slab_gap_eV": 4.378, "highest_filled_state_shares": {"O": 0.93, "Si": 0.01, "Hf": 0.02, "La": 0.04, "Ba": 0.0}, "lowest_empty_state_shares": {"O": 0.49, "Si": 0.01, "Hf": 0.31, "La": 0.18, "Ba": 0.02}, "threshold_shift_V": 0.018, "largest_force_left_eV_per_angstrom": 0.089, "dopants": {"Ba": {"effective_coordination_number": 5.35, "oxygen_bond_angstrom": 2.69, "share_of_its_oxygens_on_Si": 0.83, "share_of_its_oxygens_on_Hf": 0.42}, "La": {"effective_coordination_number": 5.53, "oxygen_bond_angstrom": 2.43, "share_of_its_oxygens_on_Si": 0.43, "share_of_its_oxygens_on_Hf": 0.68}}, "Si_O_Si_bridges": 40, "oxygens_on_one_Si": 16, "O_O_bonds": 0}, "structure_from_the_learned_potentials": {"cell_angstrom": [10.5, 10.5, 30.0], "elements": "O O O Si O O Si O O Si Si Si O O Si Si O Si O Si O Si Si Si O O Si O Si O O O Si Si O O Si O O Si O O Si O O O O O O O O O O Si O Si Si O O Si O O O O O O O O Si O O O O Hf Hf O O O O O O O O Hf Hf O O Hf O O O Hf O O O O Hf Hf O O O O Hf O Hf O O O Hf O Hf Hf O O O O O Hf Hf Hf O O O Hf Hf O O Hf O Hf O O O Hf O Hf O O O O Hf O Hf O La O O O O Ba O O O La Ba La O O O La O La La", "tags": "0110111100111100010000100000110111010111101111010000110011100111100010102121122122212112121111111122221112222122121112211221221112222211211222111111111111111111111", "positions_angstrom": [[9.99, 1.163, 5.574], [6.916, 1.408, 11.022], [3.891, 8.54, 13.216], [6.334, 0.602, 7.364], [10.155, 8.42, 9.589], [0.194, 4.02, 12.873], [6.852, 2.933, 11.592], [0.082, 9.204, 12.206], [8.33, 4.993, 8.066], [7.31, 4.896, 9.33], [0.218, 1.624, 9.405], [4.67, 8.405, 10.205], [8.349, 9.811, 11.036], [0.494, 2.654, 10.625], [10.016, 8.405, 7.954], [2.273, 7.023, 7.184], [2.165, 5.665, 6.286], [7.064, 7.146, 11.399], [5.89, 4.426, 8.65], [10.462, 2.546, 6.363], [2.137, 4.033, 8.355], [7.879, 7.685, 6.14], [3.833, 3.274, 11.129], [8.198, 4.75, 6.45], [9.816, 9.944, 7.454], [5.176, 10.099, 6.812], [4.969, 8.501, 7.034], [7.59, 0.715, 6.345], [0.425, 2.582, 15.983], [7.031, 6.295, 10.024], [8.616, 7.689, 7.578], [2.563, 3.455, 12.15], [1.038, 3.848, 11.557], [9.542, 8.684, 11.09], [2.608, 6.528, 8.709], [3.624, 1.873, 10.354], [9.007, 10.452, 6.128], [7.467, 3.097, 13.05], [3.78, 4.581, 10.198], [7.813, 0.463, 10.056], [2.287, 0.336, 12.09], [3.49, 7.952, 6.589], [3.515, 7.061, 12.6], [8.656, 7.445, 11.629], [9.209, 1.179, 9.739], [7.262, 0.008, 15.276], [8.546, 9.016, 5.377], [7.659, 3.817, 10.484], [6.987, 0.029, 8.729], [0.841, 7.789, 7.233], [8.214, 6.169, 5.607], [1.482, 3.083, 6.002], [3.852, 7.208, 10.988], [6.159, 0.324, 16.386], [6.249, 7.796, 6.296], [5.566, 3.624, 7.251], [2.448, 5.145, 9.488], [6.552, 6.463, 12.746], [1.458, 0.562, 9.545], [2.477, 4.132, 6.77], [10.492, 2.224, 7.946], [5.276, 3.324, 11.852], [6.096, 8.443, 11.016], [3.765, 9.761, 10.229], [3.992, 5.762, 13.414], [5.664, 2.043, 7.564], [4.088, 3.887, 6.623], [4.992, 8.235, 8.622], [2.77, 0.494, 10.563], [6.736, 4.058, 6.203], [1.258, 5.147, 10.59], [9.41, 3.754, 6.02], [3.548, 0.516, 22.609], [3.161, 0.261, 20.248], [2.135, 5.773, 23.094], [1.267, 8.857, 17.639], [4.604, 9.324, 20.534], [8.756, 2.274, 24.574], [8.758, 9.27, 24.575], [3.41, 7.06, 18.923], [1.02, 0.523, 22.809], [6.271, 4.024, 22.809], [0.698, 9.274, 24.621], [3.326, 5.994, 17.195], [10.052, 0.522, 24.201], [1.976, 2.772, 15.535], [1.883, 7.136, 12.888], [2.136, 9.272, 23.095], [1.533, 5.944, 16.563], [8.757, 5.774, 24.576], [10.07, 2.395, 20.867], [0.975, 2.804, 19.443], [5.231, 1.03, 19.712], [7.593, 9.488, 21.023], [7.909, 5.741, 21.023], [10.47, 4.58, 19.507], [8.25, 7.577, 20.354], [8.828, 4.012, 20.522], [8.799, 7.517, 22.617], [3.506, 9.27, 24.567], [8.8, 0.518, 22.618], [0.697, 2.274, 24.622], [4.393, 7.274, 20.641], [5.139, 5.509, 20.868], [6.624, 2.41, 19.043], [6.272, 0.525, 22.809], [3.546, 4.02, 22.611], [1.018, 4.023, 22.806], [4.799, 7.523, 24.196], [3.075, 0.319, 18.22], [7.388, 9.274, 23.102], [2.134, 2.274, 23.094], [6.339, 7.711, 19.668], [5.945, 2.273, 24.622], [0.645, 0.65, 19.505], [7.986, 3.851, 18.656], [7.45, 2.454, 20.93], [4.799, 0.522, 24.195], [10.052, 4.022, 24.2], [1.911, 9.209, 13.186], [2.569, 2.297, 20.787], [1.021, 7.522, 22.808], [6.273, 7.524, 22.811], [3.72, 4.211, 20.457], [4.799, 4.022, 24.195], [5.946, 5.772, 24.623], [2.573, 4.016, 18.686], [9.41, 0.391, 20.618], [8.154, 0.593, 19.026], [7.386, 2.274, 23.101], [3.504, 2.271, 24.565], [3.506, 5.774, 24.566], [0.699, 5.772, 24.621], [10.052, 7.522, 24.2], [2.472, 5.805, 20.978], [2.972, 9.414, 16.652], [3.548, 7.518, 22.61], [5.045, 3.574, 18.996], [9.197, 7.078, 18.694], [8.797, 4.021, 22.618], [7.387, 5.774, 23.103], [5.946, 9.275, 24.622], [6.265, 9.801, 19.504], [7.284, 5.854, 15.711], [1.038, 7.435, 19.579], [3.892, 7.686, 16.285], [1.836, 9.727, 15.06], [10.137, 3.931, 15.606], [6.271, 9.638, 17.525], [9.339, 1.38, 13.161], [4.569, 0.174, 15.905], [4.178, 4.583, 16.047], [2.148, 9.196, 20.953], [1.779, 4.922, 14.412], [6.135, 8.212, 14.764], [6.053, 4.727, 14.264], [0.393, 2.294, 17.595], [9.91, 8.941, 20.346], [10.245, 1.206, 15.466], [9.001, 5.341, 17.118], [6.224, 1.832, 17.062], [3.8, 2.474, 17.087], [10.098, 10.399, 17.429]]}, "structure_after_r2SCAN": {"cell_angstrom": [10.5, 10.5, 30.0], "elements": "O O O Si O O Si O O Si Si Si O O Si Si O Si O Si O Si Si Si O O Si O Si O O O Si Si O O Si O O Si O O Si O O O O O O O O O O Si O Si Si O O Si O O O O O O O O Si O O O O Hf Hf O O O O O O O O Hf Hf O O Hf O O O Hf O O O O Hf Hf O O O O Hf O Hf O O O Hf O Hf Hf O O O O O Hf Hf Hf O O O Hf Hf O O Hf O Hf O O O Hf O Hf O O O O Hf O Hf O La O O O O Ba O O O La Ba La O O O La O La La", "tags": "0110111100111100010000100000110111010111101111010000110011100111100010102121122122212112121111111122221112222122121112211221221112222211211222111111111111111111111", "positions_angstrom": [[9.99, 1.163, 5.574], [6.908, 1.409, 11.037], [3.866, 8.625, 13.205], [6.334, 0.602, 7.364], [10.165, 8.428, 9.589], [0.131, 4.215, 12.822], [6.812, 2.944, 11.585], [0.053, 9.243, 12.231], [8.33, 4.993, 8.066], [7.31, 4.896, 9.33], [0.202, 1.646, 9.418], [4.679, 8.461, 10.194], [8.349, 9.818, 11.02], [0.442, 2.705, 10.605], [10.016, 8.405, 7.954], [2.273, 7.023, 7.184], [2.165, 5.665, 6.286], [7.071, 7.162, 11.373], [5.89, 4.426, 8.65], [10.462, 2.546, 6.363], [2.137, 4.033, 8.355], [7.879, 7.685, 6.14], [3.784, 3.315, 11.127], [8.198, 4.75, 6.45], [9.816, 9.944, 7.454], [5.176, 10.099, 6.812], [4.969, 8.501, 7.034], [7.59, 0.715, 6.345], [0.614, 2.605, 15.795], [7.051, 6.31, 10.0], [8.616, 7.689, 7.578], [2.497, 3.503, 12.116], [0.964, 3.904, 11.534], [9.552, 8.699, 11.089], [2.608, 6.528, 8.709], [3.592, 1.926, 10.33], [9.007, 10.452, 6.128], [7.41, 3.117, 13.05], [3.766, 4.629, 10.203], [7.807, 0.478, 10.052], [2.316, 0.355, 12.078], [3.49, 7.952, 6.589], [3.491, 7.154, 12.569], [8.662, 7.463, 11.621], [9.189, 1.188, 9.708], [7.098, 0.124, 14.971], [8.546, 9.016, 5.377], [7.636, 3.816, 10.484], [6.987, 0.029, 8.729], [0.841, 7.789, 7.233], [8.214, 6.169, 5.607], [1.482, 3.083, 6.002], [3.834, 7.291, 10.968], [6.056, 0.435, 16.151], [6.249, 7.796, 6.296], [5.566, 3.624, 7.251], [2.429, 5.153, 9.482], [6.548, 6.475, 12.707], [1.44, 0.583, 9.559], [2.477, 4.132, 6.77], [10.492, 2.224, 7.946], [5.238, 3.334, 11.835], [6.109, 8.468, 11.0], [3.802, 9.834, 10.179], [3.978, 5.847, 13.358], [5.664, 2.043, 7.564], [4.088, 3.887, 6.623], [4.992, 8.235, 8.622], [2.772, 0.532, 10.548], [6.736, 4.058, 6.203], [1.215, 5.184, 10.542], [9.41, 3.754, 6.02], [3.692, 0.609, 22.481], [3.498, 0.354, 20.215], [2.28, 5.866, 22.966], [1.421, 8.878, 17.658], [4.846, 9.358, 20.479], [8.9, 2.367, 24.446], [8.902, 9.363, 24.447], [3.526, 7.199, 18.824], [1.165, 0.616, 22.681], [6.416, 4.117, 22.681], [0.843, 9.367, 24.493], [3.27, 6.016, 17.167], [10.196, 0.615, 24.073], [2.063, 2.808, 15.091], [1.863, 7.238, 12.854], [2.281, 9.366, 22.966], [1.504, 6.044, 16.465], [8.901, 5.867, 24.448], [10.221, 2.49, 20.776], [1.091, 2.855, 19.305], [5.434, 1.043, 19.638], [7.659, 9.591, 20.876], [8.082, 5.823, 20.891], [10.543, 4.579, 19.292], [8.382, 7.674, 20.238], [8.936, 4.06, 20.383], [8.944, 7.61, 22.488], [3.651, 9.364, 24.439], [8.944, 0.611, 22.49], [0.842, 2.367, 24.494], [4.532, 7.344, 20.513], [5.283, 5.578, 20.702], [6.724, 2.436, 18.829], [6.417, 0.618, 22.68], [3.691, 4.113, 22.483], [1.163, 4.116, 22.678], [4.944, 7.616, 24.068], [3.225, 0.347, 18.216], [7.532, 9.367, 22.974], [2.279, 2.367, 22.966], [6.513, 7.761, 19.459], [6.09, 2.366, 24.494], [0.46, 0.82, 19.222], [8.064, 3.899, 18.522], [7.644, 2.428, 20.752], [4.944, 0.615, 24.066], [10.196, 4.115, 24.072], [1.892, 9.295, 13.219], [2.691, 2.382, 20.621], [1.166, 7.615, 22.68], [6.417, 7.617, 22.683], [3.847, 4.297, 20.324], [4.944, 4.116, 24.067], [6.091, 5.865, 24.495], [2.693, 4.262, 18.576], [9.346, 0.553, 20.448], [8.122, 0.593, 18.766], [7.531, 2.367, 22.973], [3.649, 2.364, 24.436], [3.651, 5.867, 24.438], [0.844, 5.865, 24.492], [10.196, 7.615, 24.072], [2.615, 5.918, 20.871], [3.069, 9.441, 16.635], [3.693, 7.612, 22.481], [5.106, 3.518, 18.916], [9.365, 7.194, 18.605], [8.941, 4.114, 22.49], [7.531, 5.867, 22.975], [6.09, 9.368, 24.494], [6.401, 9.81, 19.255], [7.355, 5.908, 15.628], [1.165, 7.596, 19.603], [3.924, 7.718, 16.219], [1.779, 9.744, 15.125], [10.256, 3.949, 15.638], [6.175, 9.708, 17.245], [8.919, 1.092, 13.328], [4.458, 0.342, 15.727], [4.164, 4.668, 15.993], [2.324, 9.349, 20.831], [1.753, 5.058, 14.288], [6.066, 8.187, 14.738], [6.059, 4.762, 14.245], [1.066, 2.311, 17.349], [9.979, 9.114, 20.259], [10.252, 1.283, 15.428], [9.128, 5.439, 17.014], [6.206, 1.912, 16.861], [3.704, 2.539, 16.916], [10.271, 10.38, 17.302]]}, "run_times": ["melt and quench of 2 cells with the learned potential PET-MAD, 64 runs (163 atoms): 2,052 to 6,384 s each on 4 vCPUs (AMD EPYC, Intel Xeon).", "r²SCAN relaxation, 128 runs (163 atoms): 150 to 1,364 s each on 16 vCPUs (AMD EPYC, Intel Xeon).", "HSE06 single point, 4 runs (163 atoms): 572 to 714 s each on 16 vCPUs (AMD EPYC)."]}